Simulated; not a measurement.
{"formula": "C12H12N2O4S2", "space_group": "C2/c", "property": "refractive index and optical absorption", "method": {"name": "r²SCAN+rVV10 by independent particles, moved to HSE06's gap, without excitons, local fields, phonons or spin–orbit coupling", "program": "dft", "known_error": "In our tests on three crystals of molecules or rare-gas atoms the refractive index was 6 to 9% too high, partly because their relaxed cells are denser than the measured ones."}, "notes": ["Local fields, which are strong in a molecule or a molecular ion, would lower the index most along its bonds, and can halve the birefringence, though they hardly changed a carbonate's.", "The onsets rest on HSE06's gap, which is too narrow in such crystals, and leave out excitons, which lower a real edge and so take back much of that error, or reverse it. In our two tests, that gap lay 0.3 and 0.4 eV above the measured edge of absorption.", "The remaining notes are on the crystal's structure and ground state.", "In a crystal of molecules, the gap in r²SCAN+rVV10 was typically 35 to 45% narrower than by G₀W₀ in our tests."], "values": {"refractive_index_at_long_wavelengths": 1.82, "electronic_permittivity": 3.31, "refractive_index_at_589_nm": 1.88, "refractive_index_at_589_nm_by_polarisation": {"at 28° from a": 1.6, "at 35° from c": 1.93, "along b": 2.08}, "birefringence_at_long_wavelengths": 0.408, "birefringence_at_589_nm": 0.482, "abbe_number": 16, "onset_of_direct_absorption_at_1_per_μm_eV": 3.49, "onset_above_band_gap_eV": 0.12, "onset_of_direct_absorption_at_10_per_μm_eV": 4.09, "direct_absorption_at_589_nm_per_μm": 0, "efficiency_of_an_ideal_solar_cell_0.5_μm_thick_by_direct_absorption_percent": 1.5}, "structure": {"cell": {"a": 18.848, "b": 8.288, "c": 8.497, "beta": 97.09}, "sites": [["C", "4e", 0, 0.075, 0.25], ["C", "4e", 0, 0.4121, 0.25], ["C", "8f", 0.0392, 0.1591, 0.3724], ["C", "8f", 0.0418, 0.3275, 0.3694], ["C", "8f", 0.0884, 0.4086, 0.5002], ["C", "8f", 0.1536, 0.3324, 0.0588], ["C", "8f", 0.2234, 0.2924, 0.3066], ["H", "4e", 0, 0.5426, 0.25], ["H", "4e", 0, 0.9442, 0.25], ["H", "8f", 0.0694, 0.0958, 0.47], ["H", "8f", 0.1047, 0.4057, 0.8459], ["H", "8f", 0.1898, 0.1921, 0.3357], ["H", "8f", 0.2296, 0.2531, 0.7416], ["H", "8f", 0.2388, 0.3703, 0.4079], ["O", "8f", 0.1009, 0.3445, 0.6305], ["O", "8f", 0.183, 0.3967, 0.1931], ["N", "8f", 0.1144, 0.4426, 0.9614], ["S", "8f", 0.1607, 0.1436, 1.0028]], "relaxed_in": "r²SCAN+rVV10", "starting_structure": "a measured one from the Crystallography Open Database"}, "ground_state": {"method": "r²SCAN+rVV10", "program": "dft", "energy_above_hull_meV_per_atom": 234, "magnetic_order": "none"}, "notes_on_the_results": {"notes": ["Every transition is moved up by 0.87 eV, which makes the least direct gap 3.37 eV, as in HSE06. That is also its band gap.", "The transition across r²SCAN+rVV10's least direct gap, at Γ, is weak: its Kane energy 2|p|²/m is 0.05 eV, as a mean over polarisations. The first transition at that point whose mean Kane energy is 1 eV or more lies 1.10 eV higher.", "Some polarisation reaches 1 per μm at 3.39 eV, and at 3.54 eV all of them do, a spread of 0.16 eV. The first polarisation lies at 32° from c and the last at 39° from a, 89° apart. In between, the strongest absorption falls back to 1.3 per μm, at 3.48 eV.", "Up to 10 eV, the mean ε₂, smoothed by 0.1 eV, has 6 peaks, of which the lowest in energy and the most prominent are 0.72 at 3.7 eV, 3.7 at 4.5 eV, 3.3 at 5.2 eV and 1.7 at 7.3 eV."]}, "run_times": {"this_property": ["HSE06 single point with band energies (64 atoms, 18 k-points, bands at 4 k-points): 52 s on 32 vCPUs (Intel Xeon).", "r²SCAN+rVV10 single point with independent-particle optics (64 atoms, 32 k-points, 16-point k-mesh for the optics, 263 bands, k·p interpolation between the k-points): 53 s on 16 vCPUs (Intel Xeon).", "r²SCAN+rVV10 single point with independent-particle optics (64 atoms, 32 k-points, 1 k-point for the optics, 91 empty bands): 35 s on 16 vCPUs (Intel Xeon).", "Together these used 51 vCPU-minutes."]}}